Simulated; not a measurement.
{"formula": "YAg(CO3)2", "space_group": "C2/c", "property": "surface energy and band edges", "of": {"face": "(2 2 -1)", "termination": "O, with O at 0.15 Å and 2 O at 0.54 Å beneath it as cut"}, "method": {"name": "r²SCAN on a slab, with HSE06 for the band edges that are marked so", "program": "dft", "known_error": "In our tests on ten faces, ionisation energies were on average 0.4 eV off in HSE06 and 0.8 in r²SCAN, and up to 1.1 and 1.7 too low (MgO), and seven faces' affinities 0.3 and 0.4 eV off on average, and up to 0.9 and 1.2; the surface energy is untested."}, "notes": ["The band edges are the crystal's own, and leave out the face's states in the gap.", "The cut breaks 7.6 Y–O (2.24 to 2.49 Å) bonds per nm², besides 5.0 Ag–O (2.81 to 2.98 Å) contacts, for the two new faces together.", "The slab is bare and stoichiometric. A learned potential (PET-OMat) chose its cut and starting positions, from which r²SCAN relaxed it, with its middle held. A reconstruction may have been missed.", "The remaining notes are on the crystal's structure and ground state.", "r²SCAN puts Cu's and Ag's filled d levels too high, so such a compound's gap is typically 0.8 to 1.5 eV too narrow, and can close."], "values": {"surface_energy_J_per_m2": 0.51, "ionisation_energy_eV": 6.7, "electron_affinity_eV": 3.07, "ionisation_energy_hse06_eV": 7.59, "electron_affinity_hse06_eV": 2.64, "gap_at_face_eV": 3.38, "filled_surface_states_above_valence_top_eV": 0.25, "tensile_surface_stress_averaged_over_directions_N_per_m": 1.2, "outer_atoms_move_out_from_slab_middle_A": {"O": 0.01}}, "structure": {"cell": {"a": 9.583, "b": 8.234, "c": 7.195, "beta": 119.97}, "sites": [["Ag", "4e", 0, 0.0704, 0.25], ["Y", "4e", 0, 0.5873, 0.25], ["C", "8f", 0.239, 0.3642, 0.2792], ["O", "8f", 0.0932, 0.3753, 0.1169], ["O", "8f", 0.1537, 0.2151, 0.7327], ["O", "8f", 0.2364, 0.0565, 0.5526]], "relaxed_in": "r²SCAN", "starting_structure": "a calculated one from the Alexandria database", "slab": {"atoms": 120, "thickness_A": 18.6, "surface_cell": {"a": 6.32, "b": 12.69, "gamma": 81.8}}}, "ground_state": {"method": "r²SCAN", "program": "dft", "energy_above_hull_meV_per_atom": 9, "magnetic_order": "none"}, "run_times": {"this_property": ["The learned potential PET-OMat, first guess at the structure, which DFT may not use (20 atoms): 15 s on 4 vCPUs (AMD EPYC).", "The learned potential PET-OMat, screening and relaxations of candidate slabs, 3 runs (at most 128 atoms): from 2.6 min (1 face) to 20 min (12 faces) on 16 vCPUs (AMD EPYC), summing to 27 min.", "r²SCAN relaxation in a fixed cell, 8 runs (cell with vacuum): from 20 s (40 atoms, 9 k-points, 7 steps) to 1.8 min (120 atoms, 6 k-points, 9 steps) on 16 vCPUs (AMD EPYC), summing to 5.9 min.", "r²SCAN single point, 9 runs (cell with vacuum): from 12 s (80 atoms, 2 k-points) to 76 s (120 atoms, 8 k-points) on 16 vCPUs (AMD EPYC), summing to 4.0 min.", "r²SCAN single point, 6 runs: from 12 s (20 atoms, 4×4×4 k-mesh) to 25 s (40 atoms, 4 k-points, cell with vacuum) on 4 vCPUs (AMD EPYC), summing to 2.0 min.", "r²SCAN single point with band energies, 4 runs (cell with vacuum): from 38 s (60 atoms, 12 k-points, bands at 20 k-points) to 2.3 min (120 atoms, 8 k-points, bands at 17 k-points) on 16 vCPUs (AMD EPYC), summing to 4.3 min.", "r²SCAN single point with band energies, 2 runs (20 atoms, bands at 1 k-point): 7 s (3×3×3 k-mesh) and 9 s (32 k-points) on 4 vCPUs (AMD EPYC).", "HSE06 single point with band energies (20 atoms, 3×3×3 k-mesh, bands at 2 k-points): 23 s on 16 vCPUs (AMD EPYC).", "HSE06 single point, 4 runs (cell with vacuum): from 33 s (40 atoms, 4 k-points) to 56 s (80 atoms, 2 k-points) on 16 vCPUs (AMD EPYC), summing to 2.7 min.", "Together these used 12 vCPU-hours.", "These runs were for 4 cuts of its faces together."]}}